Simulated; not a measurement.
{"formula": "Ga4SnSe7", "space_group": "Pc", "property": "the gap and the moments in a hybrid functional", "method": {"name": "a hybrid functional, starting from the crystal as relaxed in r²SCAN+rVV10", "program": "dft", "settings": {"hybrid": "PBE0"}, "run_in": "PBE0", "as_run": ["The DFT code calculated the crystal as relaxed in r²SCAN+rVV10, with no atom moved, in PBE0, which has 25% exact exchange at every range, with the rest of exchange and correlation from PBE."], "in_general": "Bands and any moments are made self-consistent in the hybrid from the ground state's magnetic order, with atoms held and without spin–orbit coupling. The less a crystal screens, the more exact exchange it needs. In our tests against 125 nonmagnetic solids' measured gaps, HSE06 was mostly nearer where PBE0 gave under 5 eV, which averaged 0.5 too wide. PBE0 was nearer above. Beyond 6.5 eV both fell short. The DFT code gives the levels and the moments, and our own scripts find the band edges among them."}, "notes": ["The DFT code calculated the crystal as relaxed in r²SCAN+rVV10, with no atom moved, in PBE0, which has 25% exact exchange at every range, with the rest of exchange and correlation from PBE."], "structure": {"cell": {"a": 7.592, "b": 6.676, "c": 13.044, "beta": 106.78}, "sites": [["Ga", "2a", 0, 0.0614, 0], ["Ga", "2a", 0.2489, 0.4238, 0.5076], ["Ga", "2a", 0.3726, 0.2476, 0.2429], ["Ga", "2a", 0.5031, 0.073, 0.0028], ["Sn", "2a", 0.847, 0.3685, 0.1936], ["Se", "2a", 0.0909, 0.0583, 0.194], ["Se", "2a", 0.2115, 0.2444, 0.9232], ["Se", "2a", 0.3727, 0.413, 0.695], ["Se", "2a", 0.487, 0.2683, 0.4393], ["Se", "2a", 0.6096, 0.0537, 0.1965], ["Se", "2a", 0.7293, 0.2676, 0.9535], ["Se", "2a", 0.9539, 0.2745, 0.4344]], "relaxed_in": "r²SCAN+rVV10", "starting_structure": "a measured one from the Crystallography Open Database"}, "values": {"band_gap_by_PBE0_in_eV": 3.26}, "notes_on_the_results": {"notes": ["Band gap (PBE0): 3.26 eV, indirect, from the zone-boundary point k = (0.5, 0, 0) to Γ. The least direct gap is 3.38 eV, at Γ. r²SCAN+rVV10's own gap is 2.14 eV, and its least direct gap is 2.21 eV. Here k is in the reciprocal axes of the conventional cell."]}, "run_times": {"this_calculation": ["PBE0 single point with band energies (24 atoms, 18 k-points, bands at 8 k-points): 2.5 min on 32 vCPUs (Intel Xeon)."]}}